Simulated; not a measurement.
{"formula": "MgTiNiIr", "space_group": "F-43m", "property": "plasma frequency and Fermi velocity", "method": {"name": "r²SCAN", "program": "The DFT code and BoltzTraP2 26.3.1", "known_error": "In our tests on 28 metals, its plasma frequencies missed the measured ones by 13% in the median and were mostly too high, most of all in the magnets Fe and FeSn, at 1.7 and 2.6 times the measured."}, "notes": ["BoltzTraP2 interpolated the bands from 120 irreducible k-points. The sums over the Fermi surface are at 300 K, without spin–orbit coupling. The plasma frequency is Drude's, unscreened. All electrons are taken to have one mean free path λ, which isn't calculated. Correlations that make electrons heavier are left out.", "These are the figures of the magnetic order that is given, and can change much with that order."], "caution": "The crystal's structure or ground state is in some doubt; see the notes after the results.", "values": {"plasma_frequency_eV": 4.51, "rms_fermi_velocity_1e5_m_per_s": 4.17, "resistivity_times_mean_free_path_1e-16_ohm_m2": 10.7, "spin_polarisation_of_current_percent": 21}, "structure": {"cell": {"a": 6.086}, "sites": [["Mg", "4a", 0, 0, 0], ["Ti", "4b", 0.5, 0.5, 0.5], ["Ni", "4c", 0.25, 0.25, 0.25], ["Ir", "4d", 0.75, 0.75, 0.75]], "relaxed_in": "r²SCAN", "starting_structure": "a calculated one from the Alexandria database"}, "ground_state": {"method": "r²SCAN", "program": "dft", "energy_above_hull_meV_per_atom": 36, "magnetic_order": "ferromagnetic", "kind_of_order_is_decided_in_this_method": false}, "notes_on_the_results": {"notes": ["The mean plasma frequency is 3.51 eV for the majority spin and 2.84 eV for the minority spin, which add in squares. In these sums the two spins have 0.25 and 0.38 states per eV and atom, with root-mean-square velocities of 5.10 and 3.40 × 10⁵ m/s. With one relaxation time, the current's spin polarisation is 21%, in favour of the majority spin.", "The remaining notes are on the crystal's structure and ground state.", "The magnetic order is undecided, since the lowest states are too close to rank with confidence. DFT often gives a metal weak moments that the real one lacks, so this one's may not be real."]}, "run_times": {"this_property": ["r²SCAN single point with band energies, 3 runs (4 atoms, 16×16×16 k-mesh, spin-polarised): from 21 s (bands at 56 k-points) to 37 s (bands at 320 k-points) on 4 vCPUs (AMD EPYC), summing to 86 s.", "BoltzTraP2, band interpolation and Boltzmann transport, 2 runs (4 atoms, 8 bands): 8 s (120 irreducible k-points) and 9 s (56 irreducible k-points) on 4 vCPUs (AMD EPYC).", "Together these used 6.9 vCPU-minutes."]}}